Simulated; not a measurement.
{"material": "amorphous Al₀.₅Ta₀.₅O₁.₄₅N₀.₃₆ on GaN", "family": "amorphous insulators on GaN and silicon carbide", "design": {"channel": "GaN", "host": "Al", "guest": "Ta", "share": 0.5, "nitrogen": 0.2}, "what": "one periodic stack of amorphous Al₀.₅Ta₀.₅O₁.₄₅N₀.₃₆ and GaN(0001), with two interfaces", "formula": "Al20Ga120Ta20H18N136O65", "method": "Quenched from the melt with the learned potential PET-MAD, and partly relaxed in r²SCAN with the channel's inner planes held. The barriers use this stack's line-up, HSE06 edges for the channel, and dielectric-dependent PBE0 edges for the vibrating glass. The channel is two mirrored halves, whose backs are capped with hydrogen and face each other across a gap.", "check_against_measurements": {"summary": "Barriers for holes were compared with 18 photoemission values from three groups, mostly of simple oxides on GaN. A change of insulator within one group's values was 0.63 eV off, against 1.03 eV for predicting no change, but among the metal oxides alone it was hardly better than predicting no change. Barriers for electrons failed the same check (1.6 eV off, no better than no change), and oxynitrides, the interface's own dipole and the other properties are unchecked.", "properties": {"barrier for holes": {"bar": "missed, with an error in a change of 0.63 eV, where 0.5 was allowed and predicting no change gives 1.03", "least_change_taken_as_resolved": "0.65 eV"}}, "failed": {"barrier for electrons": "an error in a change of 1.63 eV, against a bar of 0.50 and 1.60 for predicting no change"}}, "caveats": ["The hybrid's gaps of these glasses can miss those of real films by about 2 eV either way. Silica's is 9.9 eV against a measured 8.9 (Afanas'ev and Stesmans, 2000), and MgO's barriers on GaN are 2.3 eV for holes and 0.1 for electrons, against a measured 1.2 and 2.8 (Supardan and colleagues, 2019)."], "caution": "Some of these results are doubtful; see the notes after them.", "against_photoemission": "This very pair wasn't compared. In the check's Al₂O₃ on GaN, the insulator's conduction edge over the channel's valence edge is 0.13 eV above the median of 3 series of measurements (whose values span 0.8 eV), and the barrier for holes is within 0.1 eV of the median of 2 series of measurements (whose values span 0.8 eV). In the check's Al₀.₆₄Ti₀.₃₆O₁.₆₈ on GaN, the insulator's conduction edge over the channel's valence edge is 1.55 eV above one group's measured value, and the barrier for holes is 0.66 eV above one group's measured value. In the check's Ta₂O₅ on GaN, the insulator's conduction edge over the channel's valence edge is 0.78 eV above one group's measured value, and the barrier for holes is 0.44 eV above one group's measured value. Nitrogen moves the valence edge, and this design may miss by another amount.", "quench_ps": 13.8, "barriers_ev": {"electrons": 1.146, "holes": 0.468}, "r2scan_gap_at_one_k_point_ev": 1.157, "largest_force_left_ev_angstrom": 0.078, "structure_from_learned_potential": {"lattice_angstrom": [[9.567, 5.524, 0.0], [-9.567, 5.524, 0.0], [0.0, 0.0, 46.067]], "sites_fractional": [["Ga", 0.0035, 0.5013, 0.6157], ["Ga", 0.1654, 0.8314, 0.6061], ["Ga", 0.0039, 0.0034, 0.607], ["Ga", 0.17, 0.3367, 0.6088], ["Ga", 0.3334, 0.6692, 0.6106], ["Ga", 0.3323, 0.1636, 0.6091], ["Ga", 0.504, 0.506, 0.6078], ["Ga", 0.6707, 0.8348, 0.6082], ["Ga", 0.5019, 0.0047, 0.6084], ["Ga", 0.6727, 0.3339, 0.6105], ["Ga", 0.8306, 0.6628, 0.6077], ["Ga", 0.8349, 0.1646, 0.6086], ["N", 0.1648, 0.6624, 0.5956], ["N", 0.3313, 0.0, 0.5935], ["N", 0.1711, 0.1704, 0.5942], ["N", 0.336, 0.5046, 0.5948], ["N", 0.5018, 0.8343, 0.5962], ["N", 0.5026, 0.3339, 0.5977], ["N", 0.6689, 0.6691, 0.5935], ["N", 0.8357, 0.0009, 0.594], ["N", 0.6726, 0.1706, 0.5943], ["N", 0.839, 0.4992, 0.596], ["N", 0.9975, 0.8323, 0.5951], ["N", 0.0011, 0.336, 0.5973], ["Ga", 0.1657, 0.6643, 0.5533], ["Ga", 0.3334, 0.0004, 0.552], ["Ga", 0.1677, 0.1677, 0.5523], ["Ga", 0.3336, 0.5011, 0.5528], ["Ga", 0.4996, 0.8329, 0.5533], ["Ga", 0.5007, 0.3331, 0.5535], ["Ga", 0.6671, 0.6672, 0.5519], ["Ga", 0.8333, 0.0003, 0.5521], ["Ga", 0.6676, 0.1674, 0.5526], ["Ga", 0.8351, 0.4992, 0.5536], ["Ga", 0.9993, 0.833, 0.5524], ["Ga", 0.9999, 0.3348, 0.5539], ["N", 0.0, 0.5, 0.5388], ["N", 0.1667, 0.8333, 0.5388], ["N", 0.0, 0.0, 0.5388], ["N", 0.1667, 0.3333, 0.5388], ["N", 0.3333, 0.6667, 0.5388], ["N", 0.3333, 0.1667, 0.5388], ["N", 0.5, 0.5, 0.5388], ["N", 0.6667, 0.8333, 0.5388], ["N", 0.5, 0.0, 0.5388], ["N", 0.6667, 0.3333, 0.5388], ["N", 0.8333, 0.6667, 0.5388], ["N", 0.8333, 0.1667, 0.5388], ["Ga", 0.0, 0.5, 0.4963], ["Ga", 0.1667, 0.8333, 0.4963], ["Ga", 0.0, 0.0, 0.4963], ["Ga", 0.1667, 0.3333, 0.4963], ["Ga", 0.3333, 0.6667, 0.4963], ["Ga", 0.3333, 0.1667, 0.4963], ["Ga", 0.5, 0.5, 0.4963], ["Ga", 0.6667, 0.8333, 0.4963], ["Ga", 0.5, 0.0, 0.4963], ["Ga", 0.6667, 0.3333, 0.4963], ["Ga", 0.8333, 0.6667, 0.4963], ["Ga", 0.8333, 0.1667, 0.4963], ["N", 0.1667, 0.6667, 0.4824], ["N", 0.3333, 1.0, 0.4824], ["N", 0.1667, 0.1667, 0.4824], ["N", 0.3333, 0.5, 0.4824], ["N", 0.5, 0.8333, 0.4824], ["N", 0.5, 0.3333, 0.4824], ["N", 0.6667, 0.6667, 0.4824], ["N", 0.8333, 1.0, 0.4824], ["N", 0.6667, 0.1667, 0.4824], ["N", 0.8333, 0.5, 0.4824], ["N", 0.0, 0.8333, 0.4824], ["N", 1.0, 0.3333, 0.4824], ["Ga", 0.1667, 0.6667, 0.4399], ["Ga", 0.3333, 1.0, 0.4399], ["Ga", 0.1667, 0.1667, 0.4399], ["Ga", 0.3333, 0.5, 0.4399], ["Ga", 0.5, 0.8333, 0.4399], ["Ga", 0.5, 0.3333, 0.4399], ["Ga", 0.6667, 0.6667, 0.4399], ["Ga", 0.8333, 1.0, 0.4399], ["Ga", 0.6667, 0.1667, 0.4399], ["Ga", 0.8333, 0.5, 0.4399], ["Ga", 0.0, 0.8333, 0.4399], ["Ga", 1.0, 0.3333, 0.4399], ["N", 0.0, 0.5, 0.426], ["N", 0.1667, 0.8333, 0.426], ["N", 0.0, 0.0, 0.426], ["N", 0.1667, 0.3333, 0.426], ["N", 0.3333, 0.6667, 0.426], ["N", 0.3333, 0.1667, 0.426], ["N", 0.5, 0.5, 0.426], ["N", 0.6667, 0.8333, 0.426], ["N", 0.5, 0.0, 0.426], ["N", 0.6667, 0.3333, 0.426], ["N", 0.8333, 0.6667, 0.426], ["N", 0.8333, 0.1667, 0.426], ["Ga", 0.0, 0.5, 0.3835], ["Ga", 0.1667, 0.8333, 0.3835], ["Ga", 0.0, 0.0, 0.3835], ["Ga", 0.1667, 0.3333, 0.3835], ["Ga", 0.3333, 0.6667, 0.3835], ["Ga", 0.3333, 0.1667, 0.3835], ["Ga", 0.5, 0.5, 0.3835], ["Ga", 0.6667, 0.8333, 0.3835], ["Ga", 0.5, 0.0, 0.3835], ["Ga", 0.6667, 0.3333, 0.3835], ["Ga", 0.8333, 0.6667, 0.3835], ["Ga", 0.8333, 0.1667, 0.3835], ["N", 0.1667, 0.6667, 0.3697], ["N", 0.3333, 1.0, 0.3697], ["N", 0.1667, 0.1667, 0.3697], ["N", 0.3333, 0.5, 0.3697], ["N", 0.5, 0.8333, 0.3697], ["N", 0.5, 0.3333, 0.3697], ["N", 0.6667, 0.6667, 0.3697], ["N", 0.8333, 1.0, 0.3697], ["N", 0.6667, 0.1667, 0.3697], ["N", 0.8333, 0.5, 0.3697], ["N", 0.0, 0.8333, 0.3697], ["N", 1.0, 0.3333, 0.3697], ["H", 0.3333, 1.0, 0.3475], ["H", 0.1667, 0.1667, 0.3475], ["H", 0.3333, 0.5, 0.3475], ["H", 0.5, 0.8333, 0.3475], ["H", 0.6667, 0.6667, 0.3475], ["H", 0.6667, 0.1667, 0.3475], ["H", 0.8333, 0.5, 0.3475], ["H", 0.0, 0.8333, 0.3475], ["H", 1.0, 0.3333, 0.3475], ["Ga", 0.0202, 0.5125, 0.0012], ["Ga", 0.1642, 0.8328, 0.0006], ["Ga", 0.0002, 0.9967, 0.9978], ["Ga", 0.1526, 0.3256, 0.9994], ["Ga", 0.319, 0.6585, 0.0001], ["Ga", 0.3395, 0.1627, 0.0028], ["Ga", 0.496, 0.4954, 0.0], ["Ga", 0.6517, 0.8225, 0.0014], ["Ga", 0.5069, 0.9999, 0.0019], ["Ga", 0.6751, 0.341, 0.9978], ["Ga", 0.8318, 0.6704, 0.0023], ["Ga", 0.8581, 0.1765, 0.9984], ["N", 0.1699, 0.6769, 0.0176], ["N", 0.3373, 0.9975, 0.0151], ["N", 0.1696, 0.1639, 0.0128], ["N", 0.3268, 0.4927, 0.0118], ["N", 0.49, 0.8269, 0.0153], ["N", 0.5051, 0.3341, 0.0139], ["N", 0.6598, 0.6604, 0.0151], ["N", 0.8289, 0.9941, 0.0112], ["N", 0.6796, 0.1724, 0.0107], ["N", 0.8429, 0.5053, 0.012], ["N", 0.9994, 0.836, 0.0149], ["N", 0.0022, 0.3434, 0.017], ["Ga", 0.1672, 0.668, 0.0582], ["Ga", 0.3332, 0.9985, 0.057], ["Ga", 0.1666, 0.166, 0.0559], ["Ga", 0.3323, 0.499, 0.0557], ["Ga", 0.498, 0.8321, 0.057], ["Ga", 0.5013, 0.334, 0.0564], ["Ga", 0.6656, 0.6657, 0.057], ["Ga", 0.8332, 0.9993, 0.0554], ["Ga", 0.6695, 0.1685, 0.0552], ["Ga", 0.8353, 0.5005, 0.0557], ["Ga", 0.0008, 0.8345, 0.0567], ["Ga", 0.0001, 0.3347, 0.0578], ["N", 0.0, 0.5, 0.0703], ["N", 0.1667, 0.8333, 0.0703], ["N", 0.0, 0.0, 0.0703], ["N", 0.1667, 0.3333, 0.0703], ["N", 0.3333, 0.6667, 0.0703], ["N", 0.3333, 0.1667, 0.0703], ["N", 0.5, 0.5, 0.0703], ["N", 0.6667, 0.8333, 0.0703], ["N", 0.5, 0.0, 0.0703], ["N", 0.6667, 0.3333, 0.0703], ["N", 0.8333, 0.6667, 0.0703], ["N", 0.8333, 0.1667, 0.0703], ["Ga", 0.0, 0.5, 0.1128], ["Ga", 0.1667, 0.8333, 0.1128], ["Ga", 0.0, 0.0, 0.1128], ["Ga", 0.1667, 0.3333, 0.1128], ["Ga", 0.3333, 0.6667, 0.1128], ["Ga", 0.3333, 0.1667, 0.1128], ["Ga", 0.5, 0.5, 0.1128], ["Ga", 0.6667, 0.8333, 0.1128], ["Ga", 0.5, 0.0, 0.1128], ["Ga", 0.6667, 0.3333, 0.1128], ["Ga", 0.8333, 0.6667, 0.1128], ["Ga", 0.8333, 0.1667, 0.1128], ["N", 0.1667, 0.6667, 0.1267], ["N", 0.3333, 1.0, 0.1267], ["N", 0.1667, 0.1667, 0.1267], ["N", 0.3333, 0.5, 0.1267], ["N", 0.5, 0.8333, 0.1267], ["N", 0.5, 0.3333, 0.1267], ["N", 0.6667, 0.6667, 0.1267], ["N", 0.8333, 1.0, 0.1267], ["N", 0.6667, 0.1667, 0.1267], ["N", 0.8333, 0.5, 0.1267], ["N", 0.0, 0.8333, 0.1267], ["N", 1.0, 0.3333, 0.1267], ["Ga", 0.1667, 0.6667, 0.1691], ["Ga", 0.3333, 1.0, 0.1691], ["Ga", 0.1667, 0.1667, 0.1691], ["Ga", 0.3333, 0.5, 0.1691], ["Ga", 0.5, 0.8333, 0.1691], ["Ga", 0.5, 0.3333, 0.1691], ["Ga", 0.6667, 0.6667, 0.1691], ["Ga", 0.8333, 1.0, 0.1691], ["Ga", 0.6667, 0.1667, 0.1691], ["Ga", 0.8333, 0.5, 0.1691], ["Ga", 0.0, 0.8333, 0.1691], ["Ga", 1.0, 0.3333, 0.1691], ["N", 0.0, 0.5, 0.183], ["N", 0.1667, 0.8333, 0.183], ["N", 0.0, 0.0, 0.183], ["N", 0.1667, 0.3333, 0.183], ["N", 0.3333, 0.6667, 0.183], ["N", 0.3333, 0.1667, 0.183], ["N", 0.5, 0.5, 0.183], ["N", 0.6667, 0.8333, 0.183], ["N", 0.5, 0.0, 0.183], ["N", 0.6667, 0.3333, 0.183], ["N", 0.8333, 0.6667, 0.183], ["N", 0.8333, 0.1667, 0.183], ["Ga", 0.0, 0.5, 0.2255], ["Ga", 0.1667, 0.8333, 0.2255], ["Ga", 0.0, 0.0, 0.2255], ["Ga", 0.1667, 0.3333, 0.2255], ["Ga", 0.3333, 0.6667, 0.2255], ["Ga", 0.3333, 0.1667, 0.2255], ["Ga", 0.5, 0.5, 0.2255], ["Ga", 0.6667, 0.8333, 0.2255], ["Ga", 0.5, 0.0, 0.2255], ["Ga", 0.6667, 0.3333, 0.2255], ["Ga", 0.8333, 0.6667, 0.2255], ["Ga", 0.8333, 0.1667, 0.2255], ["N", 0.1667, 0.6667, 0.2394], ["N", 0.3333, 1.0, 0.2394], ["N", 0.1667, 0.1667, 0.2394], ["N", 0.3333, 0.5, 0.2394], ["N", 0.5, 0.8333, 0.2394], ["N", 0.5, 0.3333, 0.2394], ["N", 0.6667, 0.6667, 0.2394], ["N", 0.8333, 1.0, 0.2394], ["N", 0.6667, 0.1667, 0.2394], ["N", 0.8333, 0.5, 0.2394], ["N", 0.0, 0.8333, 0.2394], ["N", 1.0, 0.3333, 0.2394], ["H", 0.3333, 1.0, 0.2615], ["H", 0.1667, 0.1667, 0.2615], ["H", 0.3333, 0.5, 0.2615], ["H", 0.5, 0.8333, 0.2615], ["H", 0.6667, 0.6667, 0.2615], ["H", 0.6667, 0.1667, 0.2615], ["H", 0.8333, 0.5, 0.2615], ["H", 0.0, 0.8333, 0.2615], ["H", 1.0, 0.3333, 0.2615], ["O", 0.3933, 0.1467, 0.9635], ["Al", 0.6515, 0.6736, 0.9465], ["O", 0.9728, 0.8089, 0.7286], ["O", 0.103, 0.669, 0.7069], ["N", 0.2021, 0.3491, 0.649], ["O", 0.7171, 0.8227, 0.8671], ["O", 0.6994, 0.609, 0.9147], ["O", 0.9822, 0.1671, 0.9058], ["O", 0.0312, 0.3925, 0.7364], ["O", 0.3265, 0.0252, 0.9136], ["O", 0.5447, 0.5205, 0.7821], ["N", 0.5865, 0.3174, 0.9065], ["Ta", 0.0751, 0.1608, 0.9374], ["Al", 0.9997, 0.3278, 0.8863], ["Ta", 0.2567, 0.0867, 0.8407], ["N", 0.8085, 0.7934, 0.8031], ["O", 0.1248, 0.3173, 0.8627], ["O", 0.168, 0.5635, 0.9696], ["Al", 0.0351, 0.4767, 0.6986], ["Al", 0.8893, 0.3953, 0.7537], ["O", 0.0916, 0.639, 0.812], ["Al", 0.8252, 0.4994, 0.6697], ["N", 0.3678, 0.0481, 0.7393], ["Ta", 0.5776, 0.144, 0.7315], ["O", 0.6675, 0.3767, 0.9583], ["O", 0.2763, 0.2672, 0.9314], ["Al", 0.9306, 0.6355, 0.7213], ["Ta", 0.1721, 0.1828, 0.6728], ["Al", 0.3689, 0.3926, 0.7796], ["N", 0.5018, 0.0486, 0.6465], ["Ta", 0.7554, 0.1764, 0.8042], ["O", 0.1022, 0.4612, 0.9123], ["Al", 0.2649, 0.0296, 0.773], ["O", 0.314, 0.5914, 0.8592], ["O", 0.3431, 0.2737, 0.8519], ["O", 0.6665, 0.131, 0.6989], ["O", 0.9882, 0.1276, 0.6934], ["O", 0.2619, 0.4046, 0.8057], ["O", 0.3489, 0.2275, 0.7721], ["Ta", 0.3504, 0.5008, 0.6719], ["O", 0.4951, 0.7057, 0.9017], ["N", 0.5661, 0.0049, 0.9012], ["N", 0.3413, 0.3452, 0.6929], ["N", 0.3406, 0.7915, 0.925], ["Al", 0.3329, 0.9885, 0.6605], ["O", 0.175, 0.9284, 0.8654], ["O", 0.8249, 0.8751, 0.6945], ["O", 0.5316, 0.6391, 0.696], ["N", 0.5478, 0.2927, 0.7204], ["O", 0.4514, 0.8652, 0.8499], ["Al", 0.6686, 0.1609, 0.6619], ["Al", 0.1177, 0.668, 0.7751], ["O", 0.5024, 0.9166, 0.736], ["Al", 0.4917, 0.0227, 0.8286], ["O", 0.2875, 0.1206, 0.6502], ["O", 0.7902, 0.6211, 0.6467], ["Al", 0.2163, 0.4899, 0.7381], ["Ta", 0.6936, 0.692, 0.6754], ["O", 0.9132, 0.65, 0.8553], ["O", 0.8953, 0.3751, 0.7959], ["O", 0.0934, 0.0504, 0.8226], ["Ta", 0.318, 0.8504, 0.7314], ["Ta", 0.2939, 0.4233, 0.8452], ["O", 0.8044, 0.1279, 0.6492], ["Al", 0.1822, 0.7029, 0.668], ["O", 0.5544, 0.7448, 0.9658], ["Ta", 0.9248, 0.5162, 0.8302], ["N", 0.5273, 0.5786, 0.8414], ["Al", 0.7793, 0.7857, 0.8983], ["Al", 0.8567, 0.0106, 0.6659], ["O", 0.3165, 0.8766, 0.6903], ["Al", 0.0302, 0.7714, 0.8785], ["Ta", 0.5411, 0.8648, 0.9296], ["O", 0.7132, 0.3365, 0.6513], ["O", 0.0096, 0.0362, 0.6464], ["Ta", 0.6431, 0.1929, 0.8839], ["O", 0.5122, 0.4871, 0.9579], ["O", 0.7852, 0.6067, 0.6974], ["O", 0.4985, 0.973, 0.9618], ["O", 0.2064, 0.8446, 0.7678], ["N", 0.0142, 0.2275, 0.9685], ["O", 0.8176, 0.7175, 0.9643], ["N", 0.1574, 0.8285, 0.9599], ["Ta", 0.4677, 0.3067, 0.9381], ["O", 0.5754, 0.0249, 0.7957], ["O", 0.1548, 0.7283, 0.8908], ["Ta", 0.1302, 0.6204, 0.9306], ["O", 0.7291, 0.2319, 0.7598], ["O", 0.1838, 0.8369, 0.6459], ["O", 0.8637, 0.4427, 0.7089], ["O", 0.5192, 0.5563, 0.6469], ["O", 0.3102, 0.6569, 0.6515], ["O", 0.8674, 0.0958, 0.8091], ["Ta", 0.6664, 0.6042, 0.8125], ["Ta", 0.3427, 0.9023, 0.8882], ["N", 0.9448, 0.5946, 0.9326], ["O", 0.7383, 0.4831, 0.8178], ["O", 0.8762, 0.0008, 0.7541], ["O", 0.3079, 0.4029, 0.7455], ["O", 0.0929, 0.009, 0.7677], ["N", 0.1842, 0.0882, 0.71], ["O", 0.819, 0.2734, 0.8987], ["O", 0.3422, 0.039, 0.81], ["O", 0.718, 0.8447, 0.6477], ["O", 0.2474, 0.6485, 0.7549], ["Al", 0.7567, 0.4832, 0.9256], ["O", 0.2208, 0.5186, 0.6999], ["Ta", 0.5171, 0.7313, 0.8616], ["Ta", 0.9332, 0.977, 0.7924], ["Ta", 0.9863, 0.9794, 0.7242], ["O", 0.9563, 0.8301, 0.9053], ["O", 0.7225, 0.8507, 0.9273], ["O", 0.95, 0.5786, 0.7576], ["Ta", 0.3606, 0.2452, 0.7272], ["Al", 0.985, 0.7917, 0.9437], ["N", 0.6828, 0.1865, 0.8414], ["Al", 0.3338, 0.9573, 0.9481], ["N", 0.0092, 0.5314, 0.6584], ["O", 0.0209, 0.9815, 0.9559], ["O", 0.4317, 0.0787, 0.8611], ["O", 0.9631, 0.4228, 0.8574]]}, "structure_after_r2scan": {"lattice_angstrom": [[9.567, 5.524, 0.0], [-9.567, 5.524, 0.0], [0.0, 0.0, 46.067]], "sites_fractional": [["Ga", 0.0021, 0.4993, 0.6154], ["Ga", 0.1641, 0.829, 0.606], ["Ga", 0.0023, 0.0016, 0.6068], ["Ga", 0.1693, 0.3344, 0.6089], ["Ga", 0.3321, 0.667, 0.6109], ["Ga", 0.3306, 0.1609, 0.609], ["Ga", 0.5026, 0.5041, 0.6078], ["Ga", 0.6693, 0.8326, 0.608], ["Ga", 0.5, 0.0026, 0.6087], ["Ga", 0.6708, 0.3312, 0.6105], ["Ga", 0.8291, 0.6607, 0.6075], ["Ga", 0.8326, 0.1622, 0.6089], ["N", 0.1638, 0.6603, 0.5956], ["N", 0.33, 0.9978, 0.5935], ["N", 0.1699, 0.1683, 0.5941], ["N", 0.335, 0.503, 0.5948], ["N", 0.5006, 0.8325, 0.5963], ["N", 0.5013, 0.3318, 0.5977], ["N", 0.6676, 0.667, 0.5934], ["N", 0.8343, 0.9994, 0.594], ["N", 0.6708, 0.1683, 0.5944], ["N", 0.8372, 0.4968, 0.596], ["N", 0.9964, 0.8305, 0.5952], ["N", 0.9996, 0.3334, 0.5974], ["Ga", 0.1657, 0.664, 0.5534], ["Ga", 0.3333, 0.0002, 0.5521], ["Ga", 0.1677, 0.1676, 0.5524], ["Ga", 0.3334, 0.501, 0.5529], ["Ga", 0.4994, 0.8328, 0.5534], ["Ga", 0.5006, 0.3329, 0.5536], ["Ga", 0.667, 0.6671, 0.5519], ["Ga", 0.8331, 0.0003, 0.5522], ["Ga", 0.6675, 0.1672, 0.5527], ["Ga", 0.8349, 0.4988, 0.5536], ["Ga", 0.9992, 0.8328, 0.5525], ["Ga", 0.9997, 0.3344, 0.5541], ["N", 0.0, 0.5, 0.5388], ["N", 0.1667, 0.8333, 0.5388], ["N", 0.0, 0.0, 0.5388], ["N", 0.1667, 0.3333, 0.5388], ["N", 0.3333, 0.6667, 0.5388], ["N", 0.3333, 0.1667, 0.5388], ["N", 0.5, 0.5, 0.5388], ["N", 0.6667, 0.8333, 0.5388], ["N", 0.5, 0.0, 0.5388], ["N", 0.6667, 0.3333, 0.5388], ["N", 0.8333, 0.6667, 0.5388], ["N", 0.8333, 0.1667, 0.5388], ["Ga", 0.0, 0.5, 0.4963], ["Ga", 0.1667, 0.8333, 0.4963], ["Ga", 0.0, 0.0, 0.4963], ["Ga", 0.1667, 0.3333, 0.4963], ["Ga", 0.3333, 0.6667, 0.4963], ["Ga", 0.3333, 0.1667, 0.4963], ["Ga", 0.5, 0.5, 0.4963], ["Ga", 0.6667, 0.8333, 0.4963], ["Ga", 0.5, 0.0, 0.4963], ["Ga", 0.6667, 0.3333, 0.4963], ["Ga", 0.8333, 0.6667, 0.4963], ["Ga", 0.8333, 0.1667, 0.4963], ["N", 0.1667, 0.6667, 0.4824], ["N", 0.3333, 1.0, 0.4824], ["N", 0.1667, 0.1667, 0.4824], ["N", 0.3333, 0.5, 0.4824], ["N", 0.5, 0.8333, 0.4824], ["N", 0.5, 0.3333, 0.4824], ["N", 0.6667, 0.6667, 0.4824], ["N", 0.8333, 1.0, 0.4824], ["N", 0.6667, 0.1667, 0.4824], ["N", 0.8333, 0.5, 0.4824], ["N", 0.0, 0.8333, 0.4824], ["N", 1.0, 0.3333, 0.4824], ["Ga", 0.1667, 0.6667, 0.4399], ["Ga", 0.3333, 1.0, 0.4399], ["Ga", 0.1667, 0.1667, 0.4399], ["Ga", 0.3333, 0.5, 0.4399], ["Ga", 0.5, 0.8333, 0.4399], ["Ga", 0.5, 0.3333, 0.4399], ["Ga", 0.6667, 0.6667, 0.4399], ["Ga", 0.8333, 1.0, 0.4399], ["Ga", 0.6667, 0.1667, 0.4399], ["Ga", 0.8333, 0.5, 0.4399], ["Ga", 0.0, 0.8333, 0.4399], ["Ga", 1.0, 0.3333, 0.4399], ["N", 0.0, 0.5, 0.426], ["N", 0.1667, 0.8333, 0.426], ["N", 0.0, 0.0, 0.426], ["N", 0.1667, 0.3333, 0.426], ["N", 0.3333, 0.6667, 0.426], ["N", 0.3333, 0.1667, 0.426], ["N", 0.5, 0.5, 0.426], ["N", 0.6667, 0.8333, 0.426], ["N", 0.5, 0.0, 0.426], ["N", 0.6667, 0.3333, 0.426], ["N", 0.8333, 0.6667, 0.426], ["N", 0.8333, 0.1667, 0.426], ["Ga", 0.0, 0.5, 0.3835], ["Ga", 0.1667, 0.8333, 0.3835], ["Ga", 0.0, 0.0, 0.3835], ["Ga", 0.1667, 0.3333, 0.3835], ["Ga", 0.3333, 0.6667, 0.3835], ["Ga", 0.3333, 0.1667, 0.3835], ["Ga", 0.5, 0.5, 0.3835], ["Ga", 0.6667, 0.8333, 0.3835], ["Ga", 0.5, 0.0, 0.3835], ["Ga", 0.6667, 0.3333, 0.3835], ["Ga", 0.8333, 0.6667, 0.3835], ["Ga", 0.8333, 0.1667, 0.3835], ["N", 0.1667, 0.6667, 0.3697], ["N", 0.3333, 1.0, 0.3697], ["N", 0.1667, 0.1667, 0.3697], ["N", 0.3333, 0.5, 0.3697], ["N", 0.5, 0.8333, 0.3697], ["N", 0.5, 0.3333, 0.3697], ["N", 0.6667, 0.6667, 0.3697], ["N", 0.8333, 1.0, 0.3697], ["N", 0.6667, 0.1667, 0.3697], ["N", 0.8333, 0.5, 0.3697], ["N", 0.0, 0.8333, 0.3697], ["N", 1.0, 0.3333, 0.3697], ["H", 0.3333, 1.0, 0.3475], ["H", 0.1667, 0.1667, 0.3475], ["H", 0.3333, 0.5, 0.3475], ["H", 0.5, 0.8333, 0.3475], ["H", 0.6667, 0.6667, 0.3475], ["H", 0.6667, 0.1667, 0.3475], ["H", 0.8333, 0.5, 0.3475], ["H", 0.0, 0.8333, 0.3475], ["H", 1.0, 0.3333, 0.3475], ["Ga", 0.0194, 0.5129, 0.0009], ["Ga", 0.162, 0.8321, 0.9999], ["Ga", 0.9986, 0.9963, 0.9975], ["Ga", 0.1505, 0.3262, 0.9989], ["Ga", 0.3189, 0.6593, 0.9994], ["Ga", 0.3379, 0.1635, 0.0026], ["Ga", 0.4949, 0.4961, 0.9997], ["Ga", 0.6505, 0.8231, 0.0012], ["Ga", 0.5042, 0.9994, 0.0012], ["Ga", 0.6732, 0.3413, 0.9976], ["Ga", 0.8297, 0.6707, 0.0018], ["Ga", 0.8563, 0.1774, 0.998], ["N", 0.1699, 0.6775, 0.0173], ["N", 0.3357, 0.9979, 0.0147], ["N", 0.1677, 0.1643, 0.0126], ["N", 0.3257, 0.4933, 0.0117], ["N", 0.4896, 0.8282, 0.0152], ["N", 0.5036, 0.3346, 0.0138], ["N", 0.6583, 0.6608, 0.0151], ["N", 0.8282, 0.9948, 0.0112], ["N", 0.6772, 0.1722, 0.0103], ["N", 0.8418, 0.5059, 0.0118], ["N", 0.9979, 0.8357, 0.0147], ["N", 0.001, 0.3435, 0.0169], ["Ga", 0.1672, 0.6683, 0.0578], ["Ga", 0.333, 0.9984, 0.0567], ["Ga", 0.1664, 0.1662, 0.0558], ["Ga", 0.3319, 0.4991, 0.0555], ["Ga", 0.4977, 0.8322, 0.0569], ["Ga", 0.501, 0.334, 0.0563], ["Ga", 0.6654, 0.6658, 0.0569], ["Ga", 0.833, 0.9993, 0.0552], ["Ga", 0.6692, 0.1683, 0.0549], ["Ga", 0.8353, 0.5007, 0.0555], ["Ga", 0.0006, 0.8343, 0.0565], ["Ga", 0.0001, 0.3348, 0.0577], ["N", 0.0, 0.5, 0.0703], ["N", 0.1667, 0.8333, 0.0703], ["N", 0.0, 0.0, 0.0703], ["N", 0.1667, 0.3333, 0.0703], ["N", 0.3333, 0.6667, 0.0703], ["N", 0.3333, 0.1667, 0.0703], ["N", 0.5, 0.5, 0.0703], ["N", 0.6667, 0.8333, 0.0703], ["N", 0.5, 0.0, 0.0703], ["N", 0.6667, 0.3333, 0.0703], ["N", 0.8333, 0.6667, 0.0703], ["N", 0.8333, 0.1667, 0.0703], ["Ga", 0.0, 0.5, 0.1128], ["Ga", 0.1667, 0.8333, 0.1128], ["Ga", 0.0, 0.0, 0.1128], ["Ga", 0.1667, 0.3333, 0.1128], ["Ga", 0.3333, 0.6667, 0.1128], ["Ga", 0.3333, 0.1667, 0.1128], ["Ga", 0.5, 0.5, 0.1128], ["Ga", 0.6667, 0.8333, 0.1128], ["Ga", 0.5, 0.0, 0.1128], ["Ga", 0.6667, 0.3333, 0.1128], ["Ga", 0.8333, 0.6667, 0.1128], ["Ga", 0.8333, 0.1667, 0.1128], ["N", 0.1667, 0.6667, 0.1267], ["N", 0.3333, 1.0, 0.1267], ["N", 0.1667, 0.1667, 0.1267], ["N", 0.3333, 0.5, 0.1267], ["N", 0.5, 0.8333, 0.1267], ["N", 0.5, 0.3333, 0.1267], ["N", 0.6667, 0.6667, 0.1267], ["N", 0.8333, 1.0, 0.1267], ["N", 0.6667, 0.1667, 0.1267], ["N", 0.8333, 0.5, 0.1267], ["N", 0.0, 0.8333, 0.1267], ["N", 1.0, 0.3333, 0.1267], ["Ga", 0.1667, 0.6667, 0.1691], ["Ga", 0.3333, 1.0, 0.1691], ["Ga", 0.1667, 0.1667, 0.1691], ["Ga", 0.3333, 0.5, 0.1691], ["Ga", 0.5, 0.8333, 0.1691], ["Ga", 0.5, 0.3333, 0.1691], ["Ga", 0.6667, 0.6667, 0.1691], ["Ga", 0.8333, 1.0, 0.1691], ["Ga", 0.6667, 0.1667, 0.1691], ["Ga", 0.8333, 0.5, 0.1691], ["Ga", 0.0, 0.8333, 0.1691], ["Ga", 1.0, 0.3333, 0.1691], ["N", 0.0, 0.5, 0.183], ["N", 0.1667, 0.8333, 0.183], ["N", 0.0, 0.0, 0.183], ["N", 0.1667, 0.3333, 0.183], ["N", 0.3333, 0.6667, 0.183], ["N", 0.3333, 0.1667, 0.183], ["N", 0.5, 0.5, 0.183], ["N", 0.6667, 0.8333, 0.183], ["N", 0.5, 0.0, 0.183], ["N", 0.6667, 0.3333, 0.183], ["N", 0.8333, 0.6667, 0.183], ["N", 0.8333, 0.1667, 0.183], ["Ga", 0.0, 0.5, 0.2255], ["Ga", 0.1667, 0.8333, 0.2255], ["Ga", 0.0, 0.0, 0.2255], ["Ga", 0.1667, 0.3333, 0.2255], ["Ga", 0.3333, 0.6667, 0.2255], ["Ga", 0.3333, 0.1667, 0.2255], ["Ga", 0.5, 0.5, 0.2255], ["Ga", 0.6667, 0.8333, 0.2255], ["Ga", 0.5, 0.0, 0.2255], ["Ga", 0.6667, 0.3333, 0.2255], ["Ga", 0.8333, 0.6667, 0.2255], ["Ga", 0.8333, 0.1667, 0.2255], ["N", 0.1667, 0.6667, 0.2394], ["N", 0.3333, 1.0, 0.2394], ["N", 0.1667, 0.1667, 0.2394], ["N", 0.3333, 0.5, 0.2394], ["N", 0.5, 0.8333, 0.2394], ["N", 0.5, 0.3333, 0.2394], ["N", 0.6667, 0.6667, 0.2394], ["N", 0.8333, 1.0, 0.2394], ["N", 0.6667, 0.1667, 0.2394], ["N", 0.8333, 0.5, 0.2394], ["N", 0.0, 0.8333, 0.2394], ["N", 1.0, 0.3333, 0.2394], ["H", 0.3333, 1.0, 0.2615], ["H", 0.1667, 0.1667, 0.2615], ["H", 0.3333, 0.5, 0.2615], ["H", 0.5, 0.8333, 0.2615], ["H", 0.6667, 0.6667, 0.2615], ["H", 0.6667, 0.1667, 0.2615], ["H", 0.8333, 0.5, 0.2615], ["H", 0.0, 0.8333, 0.2615], ["H", 1.0, 0.3333, 0.2615], ["O", 0.3872, 0.1463, 0.9632], ["Al", 0.6466, 0.6748, 0.9459], ["O", 0.9718, 0.8062, 0.7278], ["O", 0.0976, 0.6639, 0.7066], ["N", 0.2017, 0.3463, 0.6491], ["O", 0.705, 0.818, 0.8662], ["O", 0.6947, 0.6097, 0.9143], ["O", 0.9805, 0.1667, 0.9054], ["O", 0.0284, 0.3879, 0.7358], ["O", 0.3237, 0.0254, 0.9133], ["O", 0.5397, 0.5172, 0.7827], ["N", 0.5809, 0.3183, 0.9062], ["Ta", 0.0723, 0.1624, 0.9373], ["Al", 0.9883, 0.3254, 0.8861], ["Ta", 0.2479, 0.0847, 0.8412], ["N", 0.8008, 0.7865, 0.8021], ["O", 0.1039, 0.3141, 0.8601], ["O", 0.1649, 0.563, 0.9692], ["Al", 0.033, 0.4731, 0.698], ["Al", 0.8804, 0.3911, 0.7494], ["O", 0.0821, 0.6358, 0.8126], ["Al", 0.8224, 0.4966, 0.669], ["N", 0.3596, 0.0413, 0.74], ["Ta", 0.5705, 0.1316, 0.7329], ["O", 0.6631, 0.377, 0.9582], ["O", 0.2727, 0.2685, 0.931], ["Al", 0.9273, 0.6331, 0.7213], ["Ta", 0.1679, 0.1776, 0.6729], ["Al", 0.3633, 0.3908, 0.7797], ["N", 0.4976, 0.0456, 0.6469], ["Ta", 0.7499, 0.1767, 0.8042], ["O", 0.0925, 0.4573, 0.9123], ["Al", 0.2556, 0.0237, 0.7734], ["O", 0.3014, 0.587, 0.8611], ["O", 0.3289, 0.2722, 0.8523], ["O", 0.6611, 0.1257, 0.6998], ["O", 0.9832, 0.1221, 0.6933], ["O", 0.255, 0.4065, 0.8052], ["O", 0.3414, 0.2243, 0.7725], ["Ta", 0.3484, 0.4943, 0.6727], ["O", 0.4909, 0.6951, 0.9029], ["N", 0.5591, 0.9978, 0.9003], ["N", 0.3408, 0.3397, 0.693], ["N", 0.3323, 0.7845, 0.9231], ["Al", 0.3281, 0.9848, 0.6608], ["O", 0.1694, 0.9239, 0.8654], ["O", 0.8219, 0.8696, 0.6941], ["O", 0.5299, 0.637, 0.6961], ["N", 0.543, 0.2818, 0.7211], ["O", 0.4355, 0.8609, 0.8497], ["Al", 0.6637, 0.1559, 0.6628], ["Al", 0.1087, 0.6618, 0.7757], ["O", 0.4926, 0.9073, 0.7356], ["Al", 0.4837, 0.0229, 0.8287], ["O", 0.2816, 0.1154, 0.6498], ["O", 0.7877, 0.6175, 0.6463], ["Al", 0.2124, 0.487, 0.7382], ["Ta", 0.6901, 0.6874, 0.6753], ["O", 0.9011, 0.657, 0.8543], ["O", 0.8831, 0.373, 0.7984], ["O", 0.0853, 0.0432, 0.8224], ["Ta", 0.3079, 0.8433, 0.7319], ["Ta", 0.2798, 0.4202, 0.8449], ["O", 0.7991, 0.1228, 0.6494], ["Al", 0.1807, 0.6996, 0.6681], ["O", 0.5513, 0.7455, 0.9659], ["Ta", 0.9138, 0.5162, 0.8308], ["N", 0.5105, 0.5769, 0.841], ["Al", 0.7712, 0.7855, 0.8975], ["Al", 0.8521, 0.0051, 0.6659], ["O", 0.3092, 0.8734, 0.6908], ["Al", 0.0204, 0.7706, 0.8783], ["Ta", 0.5321, 0.8596, 0.9288], ["O", 0.7102, 0.3321, 0.6514], ["O", 0.0055, 0.0336, 0.6462], ["Ta", 0.6335, 0.1866, 0.8838], ["O", 0.5086, 0.4886, 0.9579], ["O", 0.782, 0.5996, 0.6971], ["O", 0.488, 0.9676, 0.9611], ["O", 0.1952, 0.8382, 0.7683], ["N", 0.0101, 0.2296, 0.9681], ["O", 0.8128, 0.7187, 0.9641], ["N", 0.1524, 0.8273, 0.9591], ["Ta", 0.4647, 0.3084, 0.9379], ["O", 0.5642, 0.0341, 0.7947], ["O", 0.1416, 0.7248, 0.8911], ["Ta", 0.1225, 0.6175, 0.9301], ["O", 0.7305, 0.2293, 0.7593], ["O", 0.1814, 0.8325, 0.6458], ["O", 0.8605, 0.4362, 0.7093], ["O", 0.5163, 0.5514, 0.647], ["O", 0.3082, 0.6549, 0.6515], ["O", 0.8567, 0.0898, 0.808], ["Ta", 0.6575, 0.6011, 0.8136], ["Ta", 0.3311, 0.8973, 0.8876], ["N", 0.9381, 0.596, 0.9322], ["O", 0.7234, 0.4755, 0.8191], ["O", 0.8651, 0.9909, 0.7535], ["O", 0.3044, 0.4011, 0.7456], ["O", 0.0853, 0.0065, 0.7671], ["N", 0.1798, 0.0849, 0.7097], ["O", 0.8083, 0.2639, 0.8988], ["O", 0.3323, 0.0373, 0.8104], ["O", 0.7153, 0.84, 0.6474], ["O", 0.2385, 0.6442, 0.755], ["Al", 0.7507, 0.4839, 0.9252], ["O", 0.2191, 0.5173, 0.6999], ["Ta", 0.5032, 0.726, 0.8626], ["Ta", 0.9237, 0.9712, 0.792], ["Ta", 0.9822, 0.9755, 0.7243], ["O", 0.9495, 0.8325, 0.9051], ["O", 0.7178, 0.8519, 0.9269], ["O", 0.9425, 0.572, 0.7574], ["Ta", 0.3566, 0.2382, 0.728], ["Al", 0.9784, 0.7907, 0.9431], ["N", 0.6752, 0.177, 0.8423], ["Al", 0.3281, 0.9612, 0.9479], ["N", 0.0061, 0.5273, 0.6582], ["O", 0.0186, 0.9833, 0.9559], ["O", 0.4253, 0.0797, 0.8614], ["O", 0.951, 0.4295, 0.8596]]}, "definitions": "The barrier for holes is the channel's valence edge less the insulator's, and that for electrons is the insulator's conduction edge less the channel's. By our own rule, the glass's valence edge passes over one filled level for every 20 anions, which in oxides usually puts it 0.2 to 0.7 eV under the highest, and with nitrogen can put it further. Its conduction edge passes over up to as many empty levels that are spread over fewer than ten atoms.", "notes_on_the_results": {"known_limit": "Against 12 measured cases on GaN and SiC, ten of this method's conduction edges were within about 0.8 eV, as often high as low. MgO's was about 3 eV too low, and that of an oxide of Al and Ti 1.5 eV too high. So a change in the barrier for electrons between insulators was no better than predicting none. "}, "run_times": ["r²SCAN and HSE06 on the channel's crystal (4 atoms): 11 s on 16 vCPUs (Intel Xeon).", "melt, quench and vibrations of the glass with PET-MAD, 6 runs (107 atoms): 2,196 to 2,547 s each on 4 vCPUs (AMD EPYC).", "r²SCAN relaxation of the glass in the DFT code, 6 runs (107 atoms): 166 to 390 s each on 16 vCPUs (AMD EPYC, Intel Xeon).", "levels of the glass in the DFT code, once with HSE06 and twice with dielectric-dependent PBE0, 6 runs (107 atoms): 155 to 775 s each on 16 vCPUs (AMD EPYC, Intel Xeon).", "melt and quench of the insulator on the channel with PET-MAD, 10 runs (289 atoms): 1,052 to 3,709 s each on 16 vCPUs (AMD EPYC, Intel Xeon).", "r²SCAN relaxation of the stack in the DFT code, 10 runs (379 atoms): 379 to 1,660 s each on 16 vCPUs (AMD EPYC, Intel Xeon)."]}